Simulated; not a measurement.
{"formula": "Zr2ON2", "space_group": "P1", "property": "spin–orbit splittings at the band edges", "method": {"name": "r²SCAN with spin–orbit coupling", "program": "dft", "known_error": "In our tests on 11 semiconductors with no atom heavier than tellurium, r²SCAN's split-off energies were typically 5% under the measured ones (in Carrier and Wei, arXiv:cond-mat/0403409), while its gaps are usually too narrow, and its spin splittings have had only one test against measurement (Sakano et al., arXiv:1205.3005)."}, "notes": ["The bands, and so the gap, were made self-consistent with spin–orbit coupling, with no atom moved.", "Coordinates of k are in the reciprocal axes of the conventional cell.", "The remaining notes are on the crystal's structure and ground state.", "The gap in r²SCAN is typically 20 to 30% too narrow, by our tests."], "values": {"r²SCAN_gap_without_the_coupling_eV": 2.09, "r²SCAN_gap_with_the_coupling_eV": 2.08, "valence_top_at": "near k = (0.35, −0.35, 0.31)", "conduction_bottom_at": "Γ", "valence_spin_splitting_meV": 10, "conduction_spin_splitting_meV": 0, "conduction_spin_splitting_coefficient_α_eV_Å": "under 0.05"}, "structure": {"cell": {"a": 8.772, "b": 8.777, "c": 8.796, "alpha": 109.43, "beta": 109.42, "gamma": 109.43}, "sites": [["Zr", "1a", 0, 0, 0], ["Zr", "1a", 0.0034, 0.5009, 0.4927], ["Zr", "1a", 0.0417, 0.7843, 0.3204], ["Zr", "1a", 0.2204, 0.7494, 0.0427], ["Zr", "1a", 0.2468, 0.0384, 0.7793], ["Zr", "1a", 0.255, 0.5306, 0.274], ["Zr", "1a", 0.2833, 0.3145, 0.5337], ["Zr", "1a", 0.4686, 0.2919, 0.2493], ["Zr", "1a", 0.5011, 0.0689, 0.5691], ["Zr", "1a", 0.5083, 0.5642, 0.0707], ["Zr", "1a", 0.5472, 0.7828, 0.8189], ["Zr", "1a", 0.7258, 0.2554, 0.0321], ["Zr", "1a", 0.7561, 0.5425, 0.7958], ["Zr", "1a", 0.7682, 0.0334, 0.2855], ["Zr", "1a", 0.7939, 0.8163, 0.5347], ["Zr", "1a", 0.9738, 0.2852, 0.7532], ["O", "1a", 0.2691, 0.9977, 0.0209], ["O", "1a", 0.2881, 0.5862, 0.5601], ["O", "1a", 0.4779, 0.9811, 0.7651], ["O", "1a", 0.4828, 0.814, 0.0487], ["O", "1a", 0.5336, 0.2929, 0.51], ["O", "1a", 0.7093, 0.0237, 0.5082], ["O", "1a", 0.7205, 0.2746, 0.3046], ["O", "1a", 0.9924, 0.5461, 0.7497], ["N", "1a", 0.0186, 0.7618, 0.5628], ["N", "1a", 0.0258, 0.2645, 0.5219], ["N", "1a", 0.0286, 0.0806, 0.7959], ["N", "1a", 0.2144, 0.2612, 0.255], ["N", "1a", 0.222, 0.4937, 0.0114], ["N", "1a", 0.2513, 0.0718, 0.5507], ["N", "1a", 0.3071, 0.8094, 0.3191], ["N", "1a", 0.4964, 0.303, 0.0142], ["N", "1a", 0.5145, 0.5245, 0.8152], ["N", "1a", 0.528, 0.5654, 0.3303], ["N", "1a", 0.7394, 0.7598, 0.7379], ["N", "1a", 0.7636, 0.3014, 0.8239], ["N", "1a", 0.7889, 0.7995, 0.2727], ["N", "1a", 0.7944, 0.0447, 0.0563], ["N", "1a", 0.9824, 0.4986, 0.2432], ["N", "1a", 0.984, 0.7709, 0.0531]], "relaxed_in": "r²SCAN", "starting_structure": "a calculated one from the Materials Project"}, "ground_state": {"method": "r²SCAN", "program": "dft", "energy_above_hull_meV_per_atom": 0, "magnetic_order": "none"}, "notes_on_the_results": {"notes": ["Without the coupling, neither edge is a threefold level that lies clear of the other bands, so no split-off energy is given.", "Spins at the valence edge: the band's two branches lie 10 meV apart, with their spins roughly along [3 −1 1]. The edge is a valley away from the k-points at which time reversal makes them meet, so it has no linear coefficient.", "Spins at the conduction edge: the band's two branches lie within 1 meV of each other. Near Γ they have no splitting that is linear in k, or one with a coefficient under 0.05 eV Å."]}, "run_times": {"this_property": ["r²SCAN+SOC single point with band energies (40 atoms, 3×3×3 k-mesh, with a search for the band edges over many further k-points): 3.4 min on 16 vCPUs (AMD EPYC)."]}}